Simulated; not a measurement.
{"formula": "CdZn3O4", "space_group": "P3m1", "property": "vacancy", "of": {"defect": "Zn vacancy", "site": ["Zn", "1b", "1/3", "2/3", 0.2587], "charge": 0}, "method": {"name": "r²SCAN supercell, relaxed in a fixed cell", "program": "dft", "known_error": "In 25 pure metals the vacancy's energy was 0.3 eV from the measured one on average and up to 1.1 eV off, and five vacancies other than O's in compounds with a gap were 0.2 to 1.1 eV too low; no alloy or metallic compound was checked, and of magnetic compounds only two oxides, whose O vacancies were 0.3 and 0.9 eV too high."}, "notes": ["It is in a supercell of 96 atoms that repeats every 10.9 Å.", "In the compound the chemical potential of Zn is at most its element's, and wherever it is lower, the vacancy costs less by as much.", "Only the neutral defect was calculated, though in a crystal with a gap a charged one may cost less.", "An element's sites are numbered in the order in which the structure lists them.", "The remaining notes are on the crystal's structure and ground state.", "The gap of an oxide of Zn, Cd, In or tetravalent Sn in r²SCAN is often half the real one."], "caution": "Some of these results are doubtful; see the notes after them.", "structure": {"cell": {"a": 3.299, "c": 10.877}, "sites": [["Cd", "1a", 0, 0, 0], ["Zn", "1a", 0, 0, 0.4951], ["Zn", "1b", "1/3", "2/3", 0.2587], ["Zn", "1b", "1/3", "2/3", 0.7311], ["O", "1a", 0, 0, 0.2029], ["O", "1a", 0, 0, 0.6755], ["O", "1b", "1/3", "2/3", 0.4393], ["O", "1b", "1/3", "2/3", 0.9098]], "relaxed_in": "r²SCAN", "starting_structure": "a calculated one from the Materials Project"}, "values": {"formation_energy_with_its_atom_put_in_its_element_eV": 5.54, "the_same_with_no_atom_moved_eV": 6.56, "element_as": "hcp Zn (space group P6_3/mmc)", "change_of_net_moment_muB": null}, "ground_state": {"method": "r²SCAN", "program": "dft", "energy_above_hull_meV_per_atom": 56, "magnetic_order": "none"}, "notes_on_the_results": {"notes": ["Of the sites that DFT relaxed, the cheapest is Zn2.", "Relaxing moves the nearest atoms: 4 O by 0.21 to 0.36 Å outwards.", "It has a moment of 1.04 μB. This cell's electrons don't divide between the spins in whole numbers, as a lone defect's would, so its moment is unsure. The crystal's gap in r²SCAN is 0.59 eV, and the vacancy leaves 2.0 holes in the valence band or near it. Electrons or holes crowd the band of so small a cell, and an estimate of that, 0.19 eV, has been taken off the energy. Even so, the vacancy's energy can lie 0.5 eV from a lone one's.", "Many real oxides, nitrides and halides trap a hole on one or two anions beside a cation's vacancy, and a functional without exact exchange tends to spread it. So such a vacancy's empty levels may lie much deeper in the gap, and nothing here shows that it is a shallow acceptor.", "A learned potential (PET-OMat) gave DFT its first guesses, and found no other low minimum by pushing the atoms around this vacancy. From the undistorted crystal, DFT reached the same energy. Six further starting structures for DFT had a new bond between two of the vacancy's anions. Those gave no clearly lower form. Also relaxed: Zn1 from its first guess, 0.49 eV higher (its largest move is O's 0.25 Å); Zn3 from its first guess, 0.83 eV higher (its largest move is O's 0.30 Å); Zn3 from a starting structure with bonded anions, 1.55 eV higher (its largest move is O's 1.89 Å, its shortest new contact is O–O at 1.39 Å and its highest filled level lies about 0.4 eV above the valence band); Zn3 from a starting structure with bonded anions, 1.59 eV higher; Zn2 from a starting structure with bonded anions, 1.66 eV higher; Zn2 from a starting structure with bonded anions, 1.73 eV higher; Zn1 from a starting structure with bonded anions, 1.90 eV higher; Zn1 from a starting structure with bonded anions, 1.97 eV higher.", "The remaining notes are on the crystal's structure and ground state.", "Another structure of this formula, one from Alexandria in space group Pmn2_1, lies 31 meV per atom below the crystal."]}, "run_times": {"this_property": ["The learned potential PET-OMat, relaxations of a supercell with a vacancy (95 atoms, 3 defect positions): 67 s on 16 vCPUs (AMD EPYC).", "r²SCAN relaxation in a fixed cell, 3 runs (95 atoms, 12 k-points, 5 steps): 77 s to 2.0 min each on 4 vCPUs, summing to 5.1 min.", "r²SCAN relaxation in a fixed cell, 5 runs (12 k-points): from 29 s (96 atoms, 4 steps) to 1.8 min (95 atoms, spin-polarised, 4 steps) on 16 vCPUs (AMD EPYC), summing to 6.6 min.", "r²SCAN relaxation in a fixed cell (95 atoms, 12 k-points, 6 steps): 5 s on one H100 GPU.", "r²SCAN single point, 6 runs (95 atoms, spin-polarised): from 41 s (12 k-points) to 4.1 min (4×4×4 k-mesh) on 16 vCPUs, summing to 9.5 min.", "r²SCAN single point, 9 runs: from 6 s (8 atoms, 144 k-points) to 6.6 min (95 atoms, 12 k-points, spin-polarised) on 4 vCPUs, summing to 29 min.", "r²SCAN single point (95 atoms, 12 k-points, spin-polarised): 5 s on one H100 GPU.", "r²SCAN relaxation in a fixed cell, 7 runs (95 atoms, 12 k-points): from 67 s (8 steps) to 3.7 min (spin-polarised, 8 steps) on 16 vCPUs (AMD EPYC), summing to 13 min.", "r²SCAN single point, 12 runs (95 atoms, 12 k-points, spin-polarised): 59 to 95 s each on 16 vCPUs (AMD EPYC), summing to 14 min.", "Together these used 14 vCPU-hours and 9 s of an H100.", "Its runs, timed or not, include those on the perfect crystal, but not any shared ones behind its element's energy."]}}